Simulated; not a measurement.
{"formula": "MgAlON", "space_group": "Pca2_1", "property": "large polarons", "method": {"name": "r²SCAN, by Fröhlich's model and Feynman's solution of it, from the band masses, the Born charges and the vibrations at Γ", "program": "dft", "known_error": "In our tests on six simple semiconductors and halides, the electrons' coupling lay within 20% of the value that follows from measurements in five (listed by Devreese, arXiv:cond-mat/0004497) and was half of it in CuCl (whose measured phonon we took from memory), and holes, edges of d or f bands and compounds of Pb, Bi or Po weren't tested."}, "notes": ["Masses are in electron masses, at the polar phonons' energy from each band edge, and α is the Fröhlich coupling. The model leaves out short-range forces, which can trap a carrier whatever its α.", "The remaining notes are on the crystal's structure and ground state.", "The gap in r²SCAN is typically 20 to 30% too narrow, by our tests."], "values": {"electron_frohlich_coupling": 0.995, "electron_polaron_binding_meV": 99, "electron_polaron_mass_m_e": 0.41, "hole_frohlich_coupling": 2.91, "hole_polaron_binding_meV": 297, "hole_polaron_mass_m_e": null, "mean_longitudinal_polar_phonon_meV": 98}, "structure": {"cell": {"a": 5.525, "b": 6.355, "c": 5.062}, "sites": [["Mg", "4a", 0.0829, 0.1343, 0], ["Al", "4a", 0.0867, 0.6143, 0.0067], ["O", "4a", 0.067, 0.1382, 0.6016], ["N", "4a", 0.0975, 0.6105, 0.6374]], "relaxed_in": "r²SCAN", "starting_structure": "a calculated one from the Open Quantum Materials Database"}, "ground_state": {"method": "r²SCAN", "program": "dft", "energy_above_hull_meV_per_atom": 85, "magnetic_order": "none"}, "notes_on_the_results": {"notes": ["ε∞ is 3.49 and ε₀ is 7.06, and 1/ε∞ − 1/ε₀, as a mean over directions, is 0.145. The longitudinal polar modes that screen most lie between 74 and 108 meV.", "Electrons, at Γ: the conductivity mass is 0.35, and α uses ⟨√m⟩² = 0.34. Summed over the polar modes, α is 1.00, and with a mean phonon of 98 meV the length √(ħ/2mω) is 10.7 Å. The polaron is bound by 98.7 meV, and its mass is 0.41.", "Holes, at Γ: the conductivity mass is 1.8, and α uses ⟨√m⟩² = 2.9. Summed over the polar modes, α is 2.91, and with a mean phonon of 98 meV the length √(ħ/2mω) is 3.7 Å. The polaron is bound by 297 meV, and its mass is 5.8. With the band's anisotropy, the coupling adds to the polaron's mass, to first order, as α = 4.90 would in a round band. By direction and band, the masses run from about 0.47 to 360 or more, so one mass stands for them only roughly. So heavy a carrier, with so short a length, may really be a small polaron, which this model doesn't describe. Many carriers would lie further from the edge than the band was followed, so the conductivity mass and the polaron's mass are rough. The band is no ellipsoid, and by a rough estimate its warping could change the polaron's mass by over a fifth. So the polaron's mass counts as no value.", "Each band within 0.12 eV of an edge is calculated out to 0.4 Å⁻¹ from it, and interpolated smoothly between the calculated directions. The conductivity mass is from the carriers' mean squared speed in those bands, by Boltzmann's weights. Their kT is set to two fifths of the phonons' energy, so that a parabolic band's current would be carried at that energy.", "For the coupling and the range of masses, a band is taken as a parabola in each direction, which understates α and the polaron's mass where it flattens further out. Where it doesn't reach the phonons' energy, the parabola is fitted where it comes nearest to that, and is rough. In the coupling, a split-off band counts by its Boltzmann factor at 300 K, or is left out if it's over 0.04 eV away and flat in some direction. A polaron's mass is the conductivity mass times the factor that Feynman's whole solution gives for the ellipsoid that best fits its band."]}, "run_times": {"this_property": ["r²SCAN DFPT Γ-point phonons, permittivity and Born charges with their ground state (16 atoms, 48 k-points, further k-points of its own for the field's response): 43 s on 16 vCPUs (AMD EPYC).", "r²SCAN single point with band energies, 2 runs (16 atoms, 48 k-points): 21 s (bands at 56 k-points) and 39 s (bands at 169 k-points) on 4 vCPUs.", "Together these used 15 vCPU-minutes."]}}